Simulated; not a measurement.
{"step": "Al(C2H5)* → Al* + C2H5*", "face": "CoAl(110)", "about": "Part of a network of reactions for the thermal atomic layer deposition of CoAl on itself. The slab was cut from the crystal at rev-vdW-DF2's lattice (a = 2.839 Å), and is 6.2 Å thick, with its lowest 50% of atoms held and Al and Co outermost. It's the face that NiAl and RhAl have lowest in rev-vdW-DF2, and its surface energy is 5% above that of CoAl's own lowest, (210), at the middle of the film's range of chemical potentials. In rev-vdW-DF2's tests of this slab with Cl, CO and an adatom, a finer k-mesh than the energies' moved an energy of adsorption by up to 0.02 eV (0.8%), a wider cell (where the site was the same) by 0.006 eV (0.3%), and more held layers by 0.04 eV (1.9%), where the percentages are of those energies' mean size. The clean slab has no moment in rev-vdW-DF2, but r²SCAN+rVV10 has a magnetic state that is 41 meV an atom lower, which isn't used.", "method": "Plane-wave PAW DFT in our DFT code. rev-vdW-DF2 made the structures and vibrations, from starts that learned potentials proposed, and r²SCAN+rVV10, optB88-vdW and RPBE are single points on those structures. optB88-vdW is close kin to rev-vdW-DF2, so their agreement shows little, and RPBE has no dispersion, so it binds large fragments too weakly. A star marks what is adsorbed. Each fragment is alone in its cell on a clean face, where a film that grows is crowded and rough. Energies are electronic, with no zero-point energy unless they say so. The slab is Al32Co32, with its lowest 32 atoms held, in a cell of 0.91 nm² by 25 Å, with a dipole correction. Its k-mesh is 2×2 shifted for structures and 3×3 shifted for energies, which are extrapolated from a Gaussian smearing of 0.2 eV. Each energy had a search for lower electronic states. rev-vdW-DF2's also tested for a magnet, and the other methods have spin only where it found one. Wavenumbers are with the slab held still, so by the reduced mass the stretch of a bond to one of its atoms is too low, by up to about half where that atom is much the lighter. Reactants and products are each at their lowest found, and apart, from runs that aren't among those timed here. Atoms count as bonded within 1.22 times the sum of their covalent radii plus 0.1 Å, and hollows of different stacking aren't told apart.", "search": "The learned potential PET-MAD began 18 scans and 40 guesses with the bonds half made, and refined the lowest, which it also tried at 24 other places. Another learned potential climbed from 32 copies of the lowest tops. DFT tried 2 of the lowest paths, and a lower one may exist. Moves between sites and conformers are taken to be faster than the step. One calculator jumped between all these structures, which is the likely cause of any warning on its trajectory's energy.", "known_errors": ["Against 15 barriers of small molecules on Ru, Rh, Ir and NiAl, derived from measurements (three are those of functionals that match molecular beams, one of them RPBE), the mean absolute error was 0.41 eV (46% of the mean size) in rev-vdW-DF2, 0.50 (55%) in r²SCAN+rVV10, 0.35 (39%) in optB88-vdW and 0.16 (18%) in RPBE. On average rev-vdW-DF2 put the 7 from the gas 0.56 eV (77%) too low, the 5 splittings on the surface 0.29 eV (31%) too low and the 3 recombinations 0.28 eV (22%) too high. In rev-vdW-DF2, 29 differences between them of over 0.2 eV (0.87 on average) were 58% off, and 86% had the right sign. So rev-vdW-DF2 missed our pass mark (0.2 eV and 25%, with differences under 50% off and 85% right in sign). RPBE met it. Trends between faces are barely tested. No measured case had a halogen, a precursor or a large ligand, or was on Mo or a silicide.", "In all 26 whole reactions that were checked against tabulated enthalpies (of metal halides, carbonyls and RuO₄), all four methods put the way from the gaseous precursor to the film too far uphill, by a mean 1.6 to 1.9 eV a molecule (47% to 57% of the mean size). Their spread doesn't show this error, and how it's shared among the steps is unknown.", "A random 162 steps were searched again on PET-MAD alone, about three times as hard and from another seed. In rev-vdW-DF2 its top was over 0.1 eV lower (about 14% of a typical barrier) in 24, and that much higher in 11. Only 10 of the lower ones were converged saddles that lead to the products, and those were at most 0.5 eV lower.", "As a test of the program alone, VASP made r²SCAN+rVV10 single points on the same structures for 1099 steps of smaller fragments without spin. Its barriers differed from our DFT code's by a mean 0.004 eV (0.6% of their mean size), and by at most 0.03."], "outcome": "The top is a saddle that was converged on DFT's forces, with a negative curvature along its mode. DFT relaxations from its two sides gave the structures before and after it. Those could stop at 0.05 eV/Å, so either may be a shelf and no true minimum.", "top_above_the_reactants_eV": {"rev-vdW-DF2": 1.26, "r²SCAN+rVV10": 1.35, "optB88-vdW": 1.35, "RPBE": 1.71, "range": "0.45 eV, 32% of their mean size (0.09 eV without RPBE)"}, "reaction_energy_eV": {"rev-vdW-DF2": 0.57, "r²SCAN+rVV10": 0.53, "optB88-vdW": 0.69, "RPBE": 1.09, "range": "0.56 eV, 78% of their mean size (0.16 eV without RPBE)", "signs": "agree"}, "rates": {"about": "By transition-state theory, at kT/h over the highest in free energy of the top and the two sides, with no tunnelling, diffusion or count of equivalent paths. Where two fragments meet, a constant is per site, and is to be multiplied by both coverages. The adsorbate's atoms vibrate harmonically on a rigid slab, with imaginary modes and those under 50 cm⁻¹ raised to that, which understates the entropy of what is loosely bound.", "°C": [200, 300, 400], "forward": {"rev-vdW-DF2_zero_point_change_to_the_top_eV": -0.07, "rev-vdW-DF2_prefactor_over_the_top_at_300_°C_per_s": "6.7e+11", "log10_rate_constant_per_s": {"rev-vdW-DF2": [-0.9, 1.3, 2.9], "r²SCAN+rVV10": [-1.8, 0.6, 2.3], "optB88-vdW": [-1.9, 0.5, 2.2], "RPBE": [-5.7, -2.7, -0.5], "range": [4.8, 4.0, 3.4], "range_without_RPBE": [1.0, 0.8, 0.7]}}, "backward": {"rev-vdW-DF2_zero_point_change_to_the_top_eV": -0.01, "rev-vdW-DF2_prefactor_over_the_top_at_300_°C_per_s": "7.5e+12", "log10_rate_constant_per_s": {"rev-vdW-DF2": [5.5, 6.8, 7.8], "r²SCAN+rVV10": [4.2, 5.7, 6.8], "optB88-vdW": [5.9, 7.1, 8.0], "RPBE": [6.3, 7.5, 8.3], "range": [2.1, 1.8, 1.5], "range_without_RPBE": [1.7, 1.4, 1.2]}}}, "in_rev-vdW-DF2": {"apart": {"Al(C2H5)*": "Al to 2 Al and 2 Co", "Al*": "Al to 2 Al and 2 Co", "C2H5*": "C to 1 Al and 2 Co"}, "along_the_path": {"before": {"eV_against_the_top_on_the_structures_mesh": -1.31, "parting_Al1–C2_Å": 1.97, "bonded": "Al to 2 Al and 2 Co"}, "top": {"eV_against_the_top_on_the_structures_mesh": 0.0, "parting_Al1–C2_Å": 2.45, "bonded": "Al to 2 Al and 2 Co; C to 1 Co"}, "after": {"eV_against_the_top_on_the_structures_mesh": -0.26, "parting_Al1–C2_Å": 3.12, "bonded": "Al to 2 Al and 2 Co; C to 2 Co; H to 1 Co"}}, "at_the_top": {"bonds_to_the_slab_Å": {"Al1–Co(s)": [2.27, 2.35], "Al1–Al(s)": [2.74, 2.78], "C2–Co(s)": [2.14]}, "own_bonds_Å": {"Al1–C2": 2.45, "C2–H3": 1.11, "C2–H4": 1.13, "C2–C5": 1.54, "C5–H6": 1.1, "C5–H7": 1.11, "C5–H8": 1.1}, "bader_charge_e": 0.47, "bader_charges_e": {"Al1": 0.95, "C2": -0.39, "H3": -0.02, "H4": -0.02, "C5": -0.0, "H6": 0.0, "H7": -0.07, "H8": 0.01}, "work_function_eV": {"clean": 5.0, "with_it": 4.25}, "d_band_centre_of_the_bonded_atoms_when_clean_eV": -0.72, "largest_move_of_a_slab_atom_Å": 0.23, "wavenumbers_cm-1": "159i 74 108 154 170 212 231 278 358 536 872 937 947 1151 1187 1352 1369 1392 1426 2576 2785 2854 2920 2975", "structure_Å": "Al1 0.00 0.00 1.72; C2 -1.38 -2.01 1.99; H3 -2.05 -1.30 2.52; H4 -2.08 -2.88 1.82; C5 -0.31 -2.54 2.97; H6 0.25 -3.39 2.55; H7 0.47 -1.78 3.23; H8 -0.77 -2.85 3.93; Al(s) -1.74 1.10 -0.09; Al(s) 1.66 -1.30 -0.09; Co(s) 0.79 1.07 -0.13; Co(s) -0.89 -1.34 0.01"}}, "run_times": ["a search for a fragment's poses with the learned potential PET-MAD (72 atoms): 450 s on 16 vCPUs (AMD EPYC).", "a search for a step's saddles with the learned potential PET-MAD (72 atoms): 1,104 s on 16 vCPUs (AMD EPYC).", "rev-vdW-DF2 search for a saddle and its ends in our DFT code, with the learned potential PET-MAD choosing the steps (72 atoms): 567 s on 16 vCPUs (AMD EPYC).", "rev-vdW-DF2 relaxation of a slab in our DFT code (64 atoms): 17 s on 16 vCPUs (AMD EPYC).", "rev-vdW-DF2 single point on a slab in our DFT code, with a search for lower electronic states, 3 runs (64 to 72 atoms): 11 to 469 s each on 16 vCPUs (AMD EPYC).", "r²SCAN+rVV10 single point on a slab in our DFT code, with a search for lower electronic states, 2 runs (64 to 72 atoms): 66 to 144 s each on 16 vCPUs (AMD EPYC).", "optB88-vdW single point on a slab in our DFT code, with a search for lower electronic states, 2 runs (64 to 72 atoms): 23 to 67 s each on 16 vCPUs (AMD EPYC, Intel Xeon).", "RPBE single point on a slab in our DFT code, with a search for lower electronic states, 2 runs (64 to 72 atoms): 18 to 47 s each on 16 vCPUs (AMD EPYC).", "searches for saddles and their ends with a learned potential, and not DFT (72 atoms): 27 s on one shared H100.", "rev-vdW-DF2 force constants of an adsorbate by finite differences in our DFT code, 2 runs (72 atoms): 353 to 514 s each on 16 vCPUs (AMD EPYC, Intel Xeon)."]}